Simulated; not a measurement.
{"formula": "CaPdSi", "space_group": "Pnma", "property": "orbital make-up of the electronic states", "method": {"name": "r²SCAN, with Löwdin's projections of the states", "program": "our DFT code", "known_error": "In our tests on 61 crystals, our DFT code and VASP agreed within 0.05 eV on a centre and 1 point on a share nine times in ten, but another choice of orbitals often changes a share by 10 to 60% of itself, and typically moves a centre by 0.1 eV, or by 0.3 for an early metal's d and 0.7 for a metal's p."}, "notes": ["Our DFT code projects the states on free atoms' orbitals, made orthogonal by Löwdin's method, and our own script averages over energy, so counts and shares are approximate.", "A shell's centre is the mean energy of the middle 80% of its filled states, over all its element's atoms, and its marks are the means around their 10% and 90% points. Its count includes its share of the bonds, so a formally empty shell has one too.", "Energies are from the Fermi level, and states are counted down to −12 eV, or −17 for Si 3p. A shell may have gaps between its marks, so its centre is a mean and needn't be a level. Weight in a distant band can pull a mark far out, and the centre too.", "Densities of states are of both spins, and are converged to about 5%, except beside narrow peaks and in dips. Those at the Fermi level are averaged over about 0.1 eV, so beside a steep edge they take in its tail.", "The rest of the states lies in shells that aren't named, such as most elements' outer s, or in no orbital, as between the atoms. Most metals' empty p shells aren't projected on, so their neighbours' counts and shares take in part of that weight.", "The empty d shell of Ca is projected on for the shares, and not for the counts.", "The d shell of Ca is wide enough to take in part of the neighbours' states, so its weight at the Fermi level can be too high."], "caution": "The crystal's structure or ground state is in some doubt; see the notes after the results.", "values": {"filled_shells": {"Pd 4d": {"electrons_per_atom": 9.4, "centre_eV": -3.61, "lower_mark_eV": -4.8, "upper_mark_eV": -2.1}, "Si 3p": {"electrons_per_atom": 3.3, "centre_eV": -2.68, "lower_mark_eV": -4.8, "upper_mark_eV": -0.4}}, "states_at_the_fermi_level_per_eV_per_atom": 0.48, "mean_states_per_eV_per_atom_in_ranges_from_the_fermi_level": {"−1.5 to 0 eV": 0.51, "−0.3 to 0 eV": 0.44, "0 to 0.3 eV": 0.43, "0 to 1.5 eV": 0.37}, "shares_at_the_fermi_level_percent": {"Si 3p": 47, "Ca 3d": 24, "Pd 4d": 18, "the rest": 12}, "states_at_the_fermi_level_per_eV_per_atom_of_its_element": {"Ca 3d": 0.34, "Pd 4d": 0.25, "Si 3p": 0.68}}, "structure": {"cell": {"a": 7.138, "b": 4.4, "c": 7.235}, "sites": [["Ca", "4c", 0.008, 0.25, 0.1897], ["Pd", "4c", 0.3171, 0.25, 0.9077], ["Si", "4c", 0.1796, 0.25, 0.5856]], "relaxed_in": "r²SCAN", "starting_structure": "a calculated one from the Alexandria database"}, "ground_state": {"method": "r²SCAN", "program": "our DFT code", "energy_above_hull_meV_per_atom": 57, "magnetic_order": "none"}, "notes_on_the_results": {"notes": ["Within 1.5 eV of the Fermi level the density of states, per eV and atom and averaged over about 0.1 eV, is highest (0.70) at −0.75 eV. It stays above half of that from −1.68 to +0.88 eV, which reaches beyond those 1.5 eV. Within 1.5 eV of the Fermi level it is lowest (0.21) at the upper end of that range.", "The remaining notes are on the crystal's structure and ground state.", "Another structure of this formula, one from the Materials Project in space group P2_1/c, lies 49 meV per atom below the crystal."]}, "run_times": {"this_property": ["Our DFT code, r²SCAN single point with density of states, 2 runs (12 atoms, 200 k-points, 1,215-point k-mesh for the density of states): 37 to 43 s each on 16 vCPUs (Intel Xeon).", "Of these, the runs added for the analysis of the shells (methods run: r²SCAN) used 9.9 vCPU-minutes.", "Of these, the runs added for the analysis of the Fermi level (methods run: r²SCAN) used 11 vCPU-minutes.", "A calculation may also rest on runs that weren't added for it."]}}